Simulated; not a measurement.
{"formula": "Sr4AlNbO8", "space_group": "P2_1/c", "property": "point defect", "of": {"defect": "Al on Nb's site"}, "method": {"name": "r²SCAN supercell at one k-point, searched from several starting structures in PBEsol, relaxed in VASP, given its energies by single points in our DFT code, corrected for its size, and set against HSE06's band edges", "program": "VASP 6.6.1 for the supercells' structures, with our DFT code for their energies, our DFT code for the band edges and the permittivity, and pydefect 0.10.1 for the correction", "known_error": "This sort of defect wasn't checked systematically, but donors' levels deeper than 0.1 eV were 0.4 eV from measured ones on average, and anion vacancies' 0.6 eV; formation energies were 0.5 eV off for Schottky and Frenkel pairs, nearly all in halides, and a like calculation of neutral oxygen vacancies was 0.8 eV off. All those tests but the oxygen vacancies' had VASP's energies for the supercells, and not our DFT code's. The cells weren't relaxed again in our DFT code, which would usually change the energies only slightly."}, "notes": ["Charges from +2 to −2 were calculated, in a supercell of 112 atoms whose images lie 9.2 Å apart. There, at one mean-value k-point, away from Γ, VASP relaxed 19 defect structures with PBEsol, and then, with r²SCAN, the best at each charge that the defect held. A relaxation stops, often at its first step in the second functional, once it is predicted to gain under 4 meV more in the first or 8 meV in the second, and that gain is counted. One that runs out of steps may have up to 50 meV left. The size correction (after Kumagai and Oba) uses a static permittivity of 16 to 43 by axis.", "This Al has no valence electron left to give once the defect's charge is −2, so at 0 the further holes are on the host's atoms. Only the nearest neighbours are listed, so longer bonds may be left out. In such a compound of Nb, HSE06's gap may be too wide as well as too narrow, and the levels' depths err with it. The edges' error also passes into the formation energies of charged states, and of those with a shallow or localised carrier.", "The remaining notes are on the crystal's structure and ground state.", "In a wide-gap oxide of Ti, V, Nb, Ta, Mo or W, the gap in r²SCAN is typically 0 to 15% below the measured edge of absorption, by our tests."], "caution": "Some of these results are doubtful; see the notes after them.", "values": {"host_band_gap_eV": 4.61, "stable_charges": [0, -2], "further_charges_may_be_stable": true, "transition_levels": [{"charges": "0/-2", "above_valence_band_eV": 1.56, "below_conduction_band_eV": 3.04}], "formation_energy_with_fermi_level_at_valence_band_top_eV": {"0": 1.71, "-1": 3.33, "-2": 4.84}, "formation_energy_with_fermi_level_in_mid_gap_eV": 0.23, "growth_for_these_energies": {"favours_the_defect": "most", "chemical_potentials_from_elements_at_0_K_eV": {"Al": -7.09, "Nb": -9.56}, "in_equilibrium_with": ["O₂ gas at 1000 K and 1 bar", "solid SrO from the Materials Project", "solid Sr₂AlNbO₆ from the Materials Project", "solid Sr₁₀Al₆O₁₉ from the Materials Project"]}, "opposite_growth": {"chemical_potentials_from_elements_at_0_K_eV": {"Al": -1.81, "Nb": 0.0}, "in_equilibrium_with": ["elemental Nb", "solid SrO from the Materials Project", "solid Sr₂AlNbO₆ from the Materials Project", "solid Sr₆Nb₂O₁₁ from Alexandria"], "adds_to_formation_energy_eV": 4.27}}, "structure": {"cell": {"a": 7.175, "b": 5.821, "c": 19.715, "beta": 97.55}, "sites": [["Sr", "4e", 0.0019, 0.2499, 0.3651], ["Sr", "4e", 0.2115, 0.2205, 0.5463], ["Sr", "4e", 0.3611, 0.7162, 0.7906], ["Sr", "4e", 0.4738, 0.7516, 0.0966], ["Al", "4e", 0.2321, 0.7163, 0.4428], ["Nb", "4e", 0.1609, 0.2406, 0.7111], ["O", "4e", 0.0026, 0.5108, 0.7442], ["O", "4e", 0.049, 0.7099, 0.8747], ["O", "4e", 0.1604, 0.699, 0.0219], ["O", "4e", 0.2526, 0.0844, 0.9431], ["O", "4e", 0.2885, 0.0333, 0.1617], ["O", "4e", 0.2964, 0.5097, 0.1786], ["O", "4e", 0.3212, 0.2239, 0.2948], ["O", "4e", 0.439, 0.6589, 0.9216]], "relaxed_in": "r²SCAN", "starting_structure": "a calculated one from the Materials Project"}, "ground_state": {"method": "r²SCAN", "program": "our DFT code", "energy_above_hull_meV_per_atom": 5, "magnetic_order": "none"}, "notes_on_the_results": {"notes": ["Aligned by the mean electrostatic potential, HSE06's valence-band top lies 0.76 eV below r²SCAN's, and its conduction-band bottom 0.30 eV above r²SCAN's, whose gap is 3.54 eV with the supercell's settings. Unless it is said below, a deep level stays put while those edges move, so its depth changes by that edge's shift.", "The formation energies and levels are from single points in our DFT code with r²SCAN, at the same k-point, on the structures that VASP relaxed: the perfect cell's and the defect's at charges of +2, +1, 0, −1 and −2. The elements' energies are our DFT code's too, as the chemical potentials are. The structures, the spins, the orbitals that decide which states count and the relaxation that follows a capture are VASP's. So are r²SCAN's own gap and band edges above.", "The level (0/−2) takes more than one electron at once, but there the charge −1 lies 0.05 eV higher, so near that a negative U isn't shown.", "At a charge of −2, it has 6 O at 1.89 to 2.03 Å, where Nb had 6 O at 1.89 to 2.12 Å. At a charge of 0, it has 6 O at 1.83 to 2.02 Å, where Nb had 6 O at 1.89 to 2.12 Å, and lies 0.3 Å off the site, and one O atom has moved 0.9 Å off its site, and two O have formed a bond of 1.54 Å. At a charge of +1, with one unpaired electron and 57% of the atoms' spin on one O, it has 6 O at 1.81 to 1.96 Å, where Nb had 6 O at 1.89 to 2.12 Å, and lies 0.3 Å off the site, and one O atom has moved 0.9 Å off its site, and two O have formed a bond of 1.51 Å.", "These energies put the crystal 5 meV per atom above its competing phases of other formulas, which is within the functional's error, so it is taken as level with them, which narrows the chemical potentials' range or fixes them.", "At a charge of 0 the defect can capture an electron from the conduction-band bottom, which frees 2.99 eV. Its luminescence isn't settled, since with the atoms held the charge of −1 didn't stay on the defect, so these numbers are only for information. The atoms then move, by 7.4 amu^½ Å in mass-weighted distance, and give 2.82 eV to phonons, so the emission peaks at 0.17 eV. Of that relaxation, 0.07 eV is the correction for the cell's size, mostly for the ions' polarisation beyond it. The motion and its forces are only those within the cell. By the forces that set off that motion, the phonons' mean energy is 17 meV, and so the Huang–Rhys factor is 161. That makes the band 0.52 eV wide at half its height in the cold, and 0.92 eV at 300 K. The two states' parabolas cross 0.00 eV up, which is the classical barrier to capture without light. Any error in HSE06's gap passes into these energies. This capture is at the level (0/−1), 1.62 eV above the valence-band top and 2.99 eV below the conduction-band bottom. That isn't among the levels above, since the state at a charge of −1 misses being stable by 0.05 eV where it comes nearest. In that state, with one unpaired electron and 87% of the atoms' spin on two O, it has 6 O at 1.89 to 2.01 Å, where Nb had 6 O at 1.89 to 2.12 Å.", "At a charge of +1, but for the move of the valence-band top to HSE06's, holes are bound hardly more deeply than in the perfect crystal, if at all, and may lie on the host. So that charge isn't counted. Whether a charge more positive than 0 is stable isn't known, since that turns on an energy that this method can't give.", "These numbers aren't settled, and are only for information. With the Fermi level at the valence-band top, the formation energy came out at 1.61 eV at a charge of +2 and 0.77 eV at +1. Counted from the valence-band top, the runs put the level (+1/0) at 0.94 eV.", "O₂ is taken as no richer than at 1000 K and 1 bar, and all else is at 0 K. With the Fermi level less than 2.19 eV below the conduction-band bottom its energy is below zero, so it would form until it had pushed the Fermi level back."]}, "run_times": {"this_property": ["Our DFT code, r²SCAN single point (56 atoms, 12 k-points): 9 s on 16 vCPUs (AMD EPYC).", "Our DFT code, HSE06 single point with band energies (56 atoms, 8 k-points, bands at 1 k-point): 3.5 min on 32 vCPUs (Intel Xeon).", "Our DFT code, r²SCAN single point with band energies (56 atoms, 24 k-points, bands at 4 k-points): 17 s on 16 vCPUs (AMD EPYC).", "Our DFT code, r²SCAN DFPT Γ-point phonons, permittivity and Born charges with their ground state (56 atoms, 12 k-points, further k-points of its own for the field's response): 4.1 min on 16 vCPUs (AMD EPYC).", "pydefect, finite-size charge corrections, 20 runs: 2 to 3 s each on 4 vCPUs (Intel Xeon), summing to 47 s.", "Our DFT code, r²SCAN single point, 6 runs (112 atoms, 1 k-point): from 19 s to 4.9 min (spin-polarised, charged cell) on 4 vCPUs (Intel Xeon), summing to 17 min.", "Its runs, timed or not, include those on the perfect crystal, and any on an element, but not those behind its hull of competing phases."]}}